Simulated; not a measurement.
{"material": "amorphous Zr₇₉Hf₂₁ oxide", "nominal_atomic_percent": {"Hf": 7.0, "O": 66.67, "Zr": 26.33}, "how_its_cells_were_made": "The learned potential PET-MAD-S 1.6 cooled 6 melts of about 100 atoms (starting temperature 3700 to 4100 K) at 80 to 91 K/ps, with its pressure corrected to DFT's, to 45% of their starting temperature, and then to 300 K in a few ps. VASP, in r²SCAN+rVV10 without spin, then relaxed each glass's atoms and volume at 0 K. Springs kept the hot anions from pairing. So fast a quench leaves more disorder than a real glass has, and the composition may really crystallise or unmix.", "cell": "Number 3 of 6. One cell's values scatter about the glass's.", "atoms_in_the_cell": {"Hf": 7, "O": 66, "Zr": 26}, "structure": {"method": "A learned potential's quench, last relaxed in r²SCAN+rVV10 by our DFT code.", "cubic_cell_side_angstrom": 10.479, "positions_angstrom": {"Hf": [[3.27, 0.14, 5.27], [8.37, 8.77, 8.74], [8.78, 2.57, 7.91], [10.25, 5.08, 4.94], [3.49, 5.56, 8.89], [1.17, 7.71, 6.67], [0.18, 1.19, 10.27]], "O": [[0.17, 3.6, 8.57], [6.77, 2.19, 8.22], [3.81, 9.31, 6.97], [8.25, 5.34, 5.32], [1.43, 6.1, 9.94], [3.09, 3.86, 7.77], [3.05, 4.24, 0.17], [2.34, 1.48, 1.6], [6.44, 3.41, 5.86], [3.04, 5.78, 2.17], [0.15, 5.92, 7.06], [10.28, 9.43, 4.08], [4.99, 9.14, 4.83], [7.29, 8.97, 1.82], [7.13, 5.13, 0.78], [8.11, 6.76, 7.84], [4.55, 1.46, 9.05], [9.78, 9.84, 9.78], [1.59, 4.27, 5.47], [6.92, 10.04, 9.67], [5.41, 6.23, 3.0], [4.6, 3.83, 3.4], [0.03, 1.22, 7.62], [8.23, 4.41, 8.79], [4.71, 8.65, 2.02], [8.76, 1.84, 9.78], [9.57, 7.35, 9.78], [9.46, 1.21, 4.04], [9.63, 8.82, 6.95], [1.46, 8.61, 8.5], [6.91, 1.07, 3.96], [10.22, 7.16, 5.04], [8.23, 1.1, 6.33], [7.86, 6.75, 3.13], [7.49, 1.85, 1.47], [4.8, 6.43, 10.42], [5.21, 6.69, 7.95], [7.75, 9.1, 4.51], [1.52, 9.67, 6.12], [9.71, 5.36, 0.97], [7.13, 3.69, 3.21], [10.29, 0.57, 1.73], [4.07, 0.89, 3.49], [6.3, 7.03, 5.34], [2.45, 7.22, 4.95], [2.9, 1.39, 6.98], [4.95, 0.62, 1.0], [1.92, 3.61, 2.89], [0.1, 3.0, 1.05], [7.06, 8.99, 7.12], [2.0, 8.17, 1.58], [1.36, 1.48, 4.97], [1.79, 10.16, 0.01], [1.91, 1.79, 9.27], [4.38, 5.38, 5.52], [2.76, 6.7, 7.43], [9.64, 3.64, 3.43], [2.33, 9.63, 3.62], [7.14, 7.55, 10.1], [0.79, 5.84, 3.23], [5.27, 4.29, 8.81], [5.06, 1.13, 6.02], [9.92, 8.27, 1.84], [5.25, 3.07, 0.89], [4.0, 9.21, 9.69], [9.68, 3.28, 6.1]], "Zr": [[8.51, 3.68, 1.58], [8.4, 6.99, 1.29], [8.15, 2.65, 4.76], [8.29, 7.44, 5.88], [10.25, 0.21, 5.8], [1.29, 4.9, 1.35], [6.21, 5.06, 4.6], [8.87, 10.03, 2.77], [3.14, 9.99, 1.84], [3.43, 2.26, 0.09], [2.92, 5.07, 4.1], [4.9, 2.7, 7.37], [0.81, 8.33, 10.42], [4.41, 7.44, 6.29], [5.54, 2.01, 2.75], [0.77, 2.0, 3.01], [1.05, 7.99, 3.41], [6.56, 1.46, 10.11], [4.83, 5.06, 1.44], [6.57, 10.37, 5.76], [9.99, 5.52, 8.85], [2.75, 10.25, 8.48], [6.65, 5.73, 9.08], [6.15, 8.1, 3.4], [5.57, 8.77, 0.19], [1.42, 2.83, 7.07]]}}, "density": {"method": "The volume that VASP's r²SCAN+rVV10 gave after the learned potential's quench.", "known_error": "It was 4% from the measured density (root mean square) in 45 oxide glasses and dense films.", "g_per_cm3": 6.75}, "thermal_conductivity": {"method": "Calculated by the harmonic theory of Allen and Feldman, in r²SCAN+rVV10 without spin, by our plane-wave PAW DFT code. That relaxed the cell's atoms again at its volume, to 0.003 eV/Å, and found its force constants by perturbation theory, at 500 eV and Γ. They were interpolated to 4×4×4 wavevectors, with the long-ranged forces of the Born charges. A mode's diffusivity sums its couplings to the others by the heat flux, and we gave that sum's delta function a Gaussian's standard deviation of 1.2 meV, which is four spacings of the lower half of the modes. The modes have Bose–Einstein statistics, and the structure is frozen at every temperature. Anharmonicity, the long free paths of sound waves, any electrons' heat and a film's interfaces are left out.", "known_error": "It usually reads low, and it failed its check on films. For about 55 bulk oxide glasses at room temperature, it gave a median 0.8 of the measured value, and 0.65 to 1.1 for eight in ten. About a quarter of those were measured as diffusivities, which we multiplied by our own heat capacities. For 19 oxide and nitride films the median was 0.8 too, but that range was 0.5 to 1.6, and it predicted the changes between one laboratory's films no better than assuming none. In–Zn and In–Ga–Zn oxides read 0.45 to 0.75, and no oxide of Hf or Zr could be checked. Other temperatures are nearly unchecked, and the cold values can be much lower still, as Si₃N₄'s was at 100 K.", "at_300_k_w_per_m_k": 1.08, "along_x_y_and_z_at_300_k_w_per_m_k": [1.16, 1.0, 1.07], "by_temperature_w_per_m_k": {"100 K": 0.491, "150 K": 0.718, "200 K": 0.882, "250 K": 0.997, "300 K": 1.08, "400 K": 1.18, "500 K": 1.23, "600 K": 1.26}}, "dielectric_response": {"method": "Perturbation theory in r²SCAN+rVV10 by our DFT code, on a shifted 2×2×2 mesh, with the ions' part from the harmonic modes at Γ. One soft mode can dominate that part in a cell.", "known_error": "These weren't themselves checked against measurements. In 356 oxide cells both constants were a median 2% above those of a method in VASP, whose static constant erred by about 25% against measured oxides. That one was 1.6 to 1.8 times too high for five of nine films with much La or Zr, and only 0.4 to 0.6 of the four highest measured constants, those of Nb₂O₅, SrTa₂O₆, LaLuO₃ and a bismuth borate.", "electronic_dielectric_constant": 4.96, "static_dielectric_constant": 27.3, "mean_born_charges_e": {"Hf": 5.23, "O": -2.6, "Zr": 5.19}}, "run_times": ["r²SCAN+rVV10 relaxation, perturbation theory with a field and Allen–Feldman sums in our DFT code (99 atoms): 600 s on 16 vCPUs (AMD EPYC)."]}